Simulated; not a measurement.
{"formula": "Ca5ScAg6", "space_group": "Cmmm", "property": "electric field gradients and quadrupole couplings", "method": {"name": "r²SCAN", "program": "dft", "known_error": "In our tests on 74 crystals, 83 quadrupole couplings of various elements lay typically 10% from the measured ones, and within 25% four times in five, though small ones can be far off."}, "caution": "Some of these results are doubtful; see the notes after them.", "values": {"sites": null}, "structure": {"cell": {"a": 5.124, "b": 15.569, "c": 7.228}, "sites": [["Ca", "2a", 0, 0, 0], ["Ca", "4i", 0, 0.3327, 0], ["Ca", "4j", 0, 0.3316, 0.5], ["Sc", "2d", 0, 0, 0.5], ["Ag", "4l", 0, 0.5, 0.2802], ["Ag", "8n", 0, 0.155, 0.2632]], "relaxed_in": "r²SCAN", "starting_structure": "a calculated one from the Alexandria database"}, "ground_state": {"method": "r²SCAN", "program": "dft", "energy_above_hull_meV_per_atom": 40, "magnetic_order": "none"}, "notes_on_the_results": {"notes": ["The gradients are for atoms at rest. Vzz is the tensor's principal value of largest size, in 10²¹ V/m², and η its asymmetry. C_Q is the size of eQVzz/h, for ⁴⁵Sc, which has spin 7/2 and Q = −220 mb (Stone, IAEA, INDC(NDS)-0833, 2021). A site's number counts its element's sites in the structure's order. None is given as a value, since a gradient at Sc didn't settle.", "The gradient at Sc didn't settle, since its Vzz of about −0.08 changes by 0.09 on a coarser mesh of k-points.", "Vzz at other sites: Ca1 −1.71, Ca2 −0.27, Ca3 +0.86, Ag1 −2.81, Ag2 −2.53.", "At another element's site that isn't called unsure, a coarser mesh of k-points may change the gradient by up to a quarter, or by 0.04 × 10²¹ V/m² where it is small."]}, "run_times": {"this_property": ["r²SCAN single point with electric field gradients, 2 runs (12 atoms): 11 s (320 k-points) and 16 s (648 k-points) on 16 vCPUs (AMD EPYC)."]}}